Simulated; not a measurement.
{"formula": "Ti6SnBi", "space_group": "Pm-3", "property": "magnetic ordering temperature, exchange couplings and magnons", "method": {"name": "r²SCAN linear response, with a classical Monte Carlo", "program": "The DFT code and UppASD 6.0.2"}, "notes": ["The spins are turned slightly, with all the electrons free to relax, and the energy is mapped on E = −Σ J e·e over pairs of unit vectors, so a positive J favours parallel spins.", "The model leaves out anisotropy, which can hold a collinear order against a small gain.", "The Curie–Weiss temperature is much rougher than an ordering temperature, and can have the wrong sign where couplings compete.", "A coupling's neighbours are the number of such pairs that an atom of its first site has, on average.", "The values leave out spin–orbit coupling.", "The remaining notes are on the crystal's structure and ground state.", "r²SCAN can give a metal moments that are too large, or that the real one lacks, and can choose the wrong order."], "caution": "Some of these results are doubtful; see the notes after them.", "structure": {"cell": {"a": 5.292}, "sites": [["Ti", "6f", 0.2454, 0, 0.5], ["Sn", "1a", 0, 0, 0], ["Bi", "1b", 0.5, 0.5, 0.5]], "relaxed_in": "r²SCAN", "starting_structure": "a calculated one from the Open Quantum Materials Database"}, "values": {"curie_temperature_K": null, "mean_field_temperature_K": null, "curie_weiss_temperature_K": 230, "model_keeps_the_order": false, "magnon_bandwidth_meV": null, "mean_spins_with_what_they_induce_μB": {"Ti": 1.04}, "chief_couplings": [{"pair": "Ti–Ti", "distance_Å": 2.6, "neighbours": 1, "J_meV": 26.0}, {"pair": "Ti–Ti", "distance_Å": 2.69, "neighbours": 1, "J_meV": 7.1}, {"pair": "Ti–Ti", "distance_Å": 3.24, "neighbours": 8, "J_meV": 1.0}, {"pair": "Ti–Ti", "distance_Å": 4.92, "neighbours": 8, "J_meV": 4.0}, {"pair": "Ti–Ti", "distance_Å": 4.98, "neighbours": 8, "J_meV": 2.6}, {"pair": "Ti–Ti", "distance_Å": 5.29, "neighbours": 2, "J_meV": -12.9}, {"pair": "Ti–Ti", "distance_Å": 5.29, "neighbours": 4, "J_meV": 1.7}, {"pair": "Ti–Ti", "distance_Å": 5.9, "neighbours": 2, "J_meV": -4.0}, {"pair": "Ti–Ti", "distance_Å": 5.9, "neighbours": 2, "J_meV": 2.2}]}, "ground_state": {"method": "r²SCAN", "program": "dft", "energy_above_hull_meV_per_atom": 3, "magnetic_order": "ferromagnetic"}, "notes_on_the_results": {"notes": ["In this calculation it is a metal. The moments on Sn (0.16 μB) and Bi (0.19 μB) count as induced, and not as spins. Induced moments are by Hirshfeld's partitioning.", "All of one atom's couplings add up to: Ti +59.3 meV. The model fades them out between 12 and 24 Å, and each sum is of the faded ones, though the chief couplings are given whole. Couplings that aren't listed change these sums markedly.", "Cooled in UppASD, the model ends in a spiral or canted state, 11 meV per spin below this order. That gain is 27.9% of the cooled state's energy. In that state the Ti–Ti pairs at 4.92 Å that are parallel in this order have a mean cosine of +0.25, and the Ti–Ti pairs at 5.29 Å that are parallel in this order have a mean cosine of −0.33.", "In a classical Monte Carlo (UppASD) the cooled state orders at 218 K, against 318 K in mean field. Since that state isn't the collinear order that was calculated, neither of its temperatures is given as a value. Couplings from small turns may not hold so far from the calculated order, so they suggest only that turning some spins would lower it. Moments this small change their size as they turn, which the model leaves out, so the temperatures may be wrong by a factor of two or more.", "The response is on a k-mesh of 686 points, with a smearing of 0.1 eV.", "A metal's distant couplings converge slowly. In our test on 142 metals of up to 16 atoms, by the force theorem, a k-mesh 1.5 times as fine, with the couplings faded out by 36 Å, changed the mean-field temperature by a median 1%. It changed those stiffnesses and magnon speeds that we would give as values by a median 3%, and one in ten by over 14%, and it reversed the order's stability against small turns in 9 of the metals."]}, "run_times": {"this_property": ["r²SCAN single point (8 atoms, 5×5×5 k-mesh, spin-polarised, light settings): 5 s on 4 vCPUs (AMD EPYC).", "r²SCAN single point with exchange couplings (8 atoms, 686 k-points, spin-polarised): 9.7 min on 8 vCPUs (Intel Xeon).", "UppASD, classical Heisenberg Monte Carlo temperature scan with the model's ground state (6 spins and 7,074 couplings per cell, supercells of some thousands of spins): 13 min on 4 vCPUs (AMD EPYC).", "Together these used 2.1 vCPU-hours."]}}